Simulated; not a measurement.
{"formula": "Mg3Zr2TiN6", "space_group": "C2/m", "property": "relaxed structure and formation energy", "method": {"name": "r²SCAN", "program": "dft", "known_error": "On compounds other than oxides and halides in our tests, it missed measured formation enthalpies by 0.06 eV per atom and volumes by 1.6% on average. Its competing phases and elements may have used any of our builds. Put on one zero, their energies agreed within 0.13 meV per atom in nine of ten, but about one magnetic run in fifty ended in another state."}, "notes": ["A learned potential took the relaxation's first steps, and DFT finished it. No distortion of lower symmetry was looked for, except any that an order of spins or orbitals brings, so the crystal may be unstable against one.", "The hull is built from a list of measured and predicted phases of these elements, in the same method. Most of those were relaxed by a learned potential and then loosely by DFT, which in a few left the potential's cell as it was.", "In our tests the cohesive energies of 22 transition metals missed by 0.4 eV per atom on average, and a compound carries its elements' errors in proportion.", "A label such as Mg1 counts that element's sites, in the structure's order.", "Our list of phases has no other structure of this formula, so none was compared."], "structure": {"cell": {"a": 13.66, "b": 3.15, "c": 6.25, "beta": 102.65}, "sites": [["Mg", "2a", 0, 0, 0], ["Mg", "4i", 0.3379, 0, 0.6682], ["Zr", "4i", 0.3354, 0, 0.1729], ["Ti", "2c", 0, 0, 0.5], ["N", "4i", 0.1583, 0, 0.5819], ["N", "4i", 0.1676, 0, 0.0782], ["N", "4i", 0.4985, 0, 0.2684]], "relaxed_in": "r²SCAN", "before_relaxation": {"source": "a calculated one from the Alexandria database", "space_group": "C2/m", "cell": {"a": 13.758, "b": 3.172, "c": 6.297, "beta": 102.72}, "sites": [["Mg", "2a", 0, 0, 0], ["Mg", "4i", 0.3378, 0, 0.6682], ["Zr", "4i", 0.3355, 0, 0.173], ["Ti", "2c", 0, 0, 0.5], ["N", "4i", 0.1584, 0, 0.5812], ["N", "4i", 0.1673, 0, 0.0791], ["N", "4i", 0.4988, 0, 0.2689]]}}, "values": {"formation_energy_eV_per_atom": -1.564, "energy_above_hull_meV_per_atom": 31, "cohesive_energy_eV_per_atom": 5.72, "band_gap_eV": 1.09, "gap_is_direct": false, "least_direct_gap_eV": 1.33, "density_g_per_cm3": 4.9, "volume_Å3_per_atom": 10.93, "magnetic_order": "none", "dimensions_of_bonding": 3, "is_polar": false, "nearest_neighbours_Å": {"Ti–N": 2.11, "Mg–N": 2.18, "Zr–N": 2.18}, "neighbours": {"Mg1": "6 N (2 at 2.23 and 4 at 2.30 Å) [MgN₆ octahedron, angles 86 to 94°]", "Mg2": "6 N at 2.18 to 2.39 Å [MgN₆ octahedron, angles 87 to 94°]", "Zr": "6 N at 2.18 to 2.24 Å, 6 Mg at 3.09 to 3.18 Å, 2 Ti at 3.11 Å and 4 Zr (2 at 3.15 and 2 at 3.22 Å) [ZrN₆ octahedron, angles 86 to 94°]", "Ti": "6 N (2 at 2.11 and 4 at 2.14 Å), 6 Mg (4 at 3.08 and 2 at 3.13 Å), 4 Zr at 3.11 Å and 2 Ti at 3.15 Å [TiN₆ octahedron, angles 85 to 95°]", "N1": "1 Ti at 2.11 Å, 2 Zr at 2.19 Å and 3 Mg (2 at 2.23 and 1 at 2.39 Å)", "N2": "3 Zr (2 at 2.22 and 1 at 2.24 Å) and 3 Mg (1 at 2.23 and 2 at 2.25 Å)", "N3": "2 Ti at 2.14 Å, 1 Zr at 2.18 Å and 3 Mg (1 at 2.18 and 2 at 2.30 Å)"}, "shortest_distances_of_other_pairs_Å": {"Mg–Mg": 3.11}, "lowest_mixture_of_other_formulas": [{"formula": "MgZrN2", "space_group": "I4_1/amd", "share_of_atoms": 0.667, "formation_energy_eV_per_atom": -1.609, "structure_is_from": "the Materials Project"}, {"formula": "MgTiN2", "space_group": "R-3m", "share_of_atoms": 0.333, "formation_energy_eV_per_atom": -1.564, "structure_is_from": "the Materials Project"}], "energy_above_that_mixture_meV_per_atom": 31}, "notes_on_the_results": {"notes": ["Through its 6 N, Mg1 shares edges with 6 Mg, 4 Zr and 2 Ti, and corners with 2 Zr and 4 Ti. Through its 6 N, Mg2 shares edges with 6 Mg, 4 Zr and 2 Ti, and corners with 5 Zr and 1 Ti. Through its 6 N, Zr shares edges with 6 Mg, 4 Zr and 2 Ti, and corners with 6 Mg. Through its 6 N, Ti shares edges with 6 Mg, 4 Zr and 2 Ti, and corners with 6 Mg.", "The formation energy is relative to hcp Mg, ω-Zr (lower in r²SCAN than its usual form), ω-Ti (lower in r²SCAN than its usual form) and N₂ molecules.", "No lower state came from starting with parallel or opposed spins.", "The band gap is indirect, from Γ to the zone-boundary point k = (1, 0, 0). The least direct gap lies at Γ. Here k is in the reciprocal axes of the conventional cell.", "At its size, the gap in r²SCAN is typically 20 to 40% too narrow, by our tests, and can be under half the real one."]}, "run_times": {"relaxation_and_ground_state": ["The learned potential PET-MAD, first guess at the structure, which DFT may not use (12 atoms): 13 s on 4 vCPUs (Intel Xeon).", "r²SCAN single point, 3 runs (12 atoms): from 6 s (60 k-points, light settings) to 14 s (288 k-points) on 4 vCPUs (AMD EPYC), summing to 32 s.", "r²SCAN single point (24 atoms, 30 k-points, spin-polarised, light settings): 7 s on 16 vCPUs (AMD EPYC).", "r²SCAN relaxation (12 atoms, 80 k-points, 6 steps): 12 s on 4 vCPUs (AMD EPYC).", "r²SCAN single point with band energies (12 atoms, 80 k-points, bands at 156 k-points): 9 s on 16 vCPUs (AMD EPYC).", "r²SCAN single point with band energies (12 atoms, 80 k-points, bands at 22 k-points): 8 s on 4 vCPUs (AMD EPYC).", "Together these used 8.6 vCPU-minutes."]}}